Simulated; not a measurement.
{"formula": "CaAg2Zn", "space_group": "Pnma", "property": "optical response and colour of a metal", "method": {"name": "r²SCAN", "program": "dft", "known_error": "In our tests on 21 metals, its reflectance near 633 nm missed the measured one by 4 percentage points in the median, but by 19 to 28 in copper, TiN and AuAl₂, and in an earlier test by 38 in VN."}, "notes": ["The spectrum is that of independent particles, without local fields or spin–orbit coupling. The free electrons' damping isn't calculated, but taken as 0.1 eV. The transitions between bands are smeared by 0.1 eV, and their lifetimes, which would smooth peaks and dips, are left out.", "A reflectance is a flat surface's at normal incidence, and the colour is that of its mirror reflection in daylight. They and ε are means over polarisations. The film is free-standing and has that mean ε, and the sunlight is AM1.5G. The sphere is far smaller than the wavelength, and a value for a range is a mean over photon energy.", "r²SCAN puts the filled d bands of Ag too high, so any transitions from them begin too low, in a true metal by some tenths of an eV.", "The lowest plasmon is taken as the first energy at which ε₁ rises through zero with an ε₂ under 2, or under 5 if that zero is sharp. The strongest peak of energy loss can lie far higher. Over 8 eV ε₁ often grazes zero, so the plasmon can be many eV wide, and another zero could have counted. Its energy hasn't been tested against measurement."], "structure": {"cell": {"a": 7.927, "b": 7.368, "c": 5.599}, "sites": [["Ca", "4c", 0.0365, 0.25, 0.1259], ["Ag", "8d", 0.1749, 0.057, 0.5976], ["Zn", "4c", 0.3811, 0.25, 0.8702]], "relaxed_in": "r²SCAN", "starting_structure": "a guess, made by putting other elements into another crystal's structure, and relaxing or resizing it with learned potentials"}, "values": {"unscreened_plasma_energy_of_free_electrons_eV": 4.79, "least_unscreened_plasma_energy_over_polarisations_eV": 4.01, "polarisation_of_plasmon_and_onset": "along b", "lowest_plasmon_eV": 8.9, "interband_onset_eV": null, "reflectance_percent": {"450 nm": 66, "550 nm": 73, "633 nm": 75, "650 nm": 75}, "permittivity_at_633_nm": {"ε1": -14, "ε2": 14}, "interband_ε2": {"0.5 eV": 76, "0.75 eV": 49, "1 eV": 35, "1.25 eV": 26, "1.5 eV": 19, "2 eV": 13, "3 eV": 5.0, "5 eV": 3.9}, "plasmonic_quality_−ε1/ε2_at_633_nm": 0.96, "colour_CIELAB": {"L*": 88, "a*": -1, "b*": 6, "C*": 6}, "sunlight_absorbed_by_an_opaque_piece_percent": 26, "daylight_through_a_10_nm_film_percent": 34, "width_of_hyperbolic_range_eV": 0.0, "absorption_of_a_small_sphere_in_water_um2_per_um3": {"400 to 700 nm": 27, "700 to 1350 nm": 3.6}, "mean_interband_ε2_from_800_to_2500_nm": 37}, "ground_state": {"method": "r²SCAN", "program": "dft", "energy_above_hull_meV_per_atom": 1, "magnetic_order": "none"}, "notes_on_the_results": {"notes": ["The free electrons' plasma energy is 4.79 eV (4.0 along a, 6.0 along b and 4.2 along c). The plasmon is given for light polarised along b, where the crystal conducts best. That polarisation's ε₁ first rises through zero at 4.35 eV, but with an ε₂ of 2.5 that is too damped to count as a plasmon. With such a loss a zero counts only if its width is under a fifth of its energy, and this one's width is 1.43 eV. The lowest zero that is sharp, or has little loss, is the plasmon at 8.90 eV. By axis, the lowest plasmons are: 4.32 eV along a, none under 8 eV (a zero at 4.35 eV is too damped) along b and none under 8 eV (a zero at 4.74 eV is too damped) along c.", "Up to 8 eV, the mean ε₂ of the transitions between bands has a local peak of 4.3 at 5.5 eV. For light polarised along b, the ε₂ of the transitions between bands is already over 1 at 0.3 eV, the lowest energy that is looked at, so no onset is given. A clear window, in which it stays under 1 just above the plasmon, is looked for only where the plasmon lies under 5 eV.", "At 633 nm, by axis, ε is −12 + 24i along a, −15 + 5.9i along b and −14 + 12i along c. Depending on the polarisation, it reflects 68% along a, 84% along b and 73% along c, a contrast of 16 points.", "Between 0.5 and 5 eV, a small sphere of it in water absorbs with its most prominent peak at 3.79 eV, where its cross-section for each volume is 125 μm² per μm³ and ε is −2.8 + 2.5i for the polarisation that absorbs most. The sphere's plasmon needs ε₁ near −3.5 and a small ε₂.", "From 4.32 eV to 4.73 eV, ε₁ is negative for one polarisation and positive for another, and that is the widest of several such stretches. But to count as hyperbolic it has to be larger in size than ε₂ in both, and no such range is 0.05 eV wide. Within that stretch it comes nearest at 4.51 eV, where ε is 0.78 + 2.9i along a, 0.44 + 2.9i along b and −0.69 + 2.6i along c."]}, "run_times": {"this_property": ["r²SCAN single point with independent-particle optics (16 atoms, 200 k-points, 100-point k-mesh for the optics, 236 bands, k·p interpolation between the k-points): 54 s on 16 vCPUs (AMD EPYC)."]}}